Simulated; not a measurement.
{"formula": "Ba3Al2HfO8", "space_group": "P-3m1", "property": "electric field gradients and quadrupole couplings", "method": {"name": "r²SCAN", "program": "dft", "known_error": "In our tests on 74 crystals, 83 quadrupole couplings of various elements lay typically 10% from the measured ones, and within 25% four times in five, though small ones can be far off."}, "notes": ["The gradients are for atoms at rest. Vzz is the tensor's principal value of largest size. A coupling is the size of eQVzz/h, for the isotope's tabulated quadrupole moment Q (Stone, IAEA, INDC(NDS)-0833, 2021). A site's number counts its element's sites in the structure's order.", "Spin–orbit coupling is left out, which can move the gradients at and beside Hf. In our tests it moved some heavy elements' by next to nothing, and Bi's in Bi₂Se₃ by over half.", "The remaining notes are on the crystal's structure and ground state.", "The gap in r²SCAN is typically 20 to 30% too narrow, by our tests."], "values": {"sites": {"Ba1": {"Vzz_1e21_V_per_m2": -6.6, "asymmetry": 0.0, "isotope": "137Ba", "quadrupole_coupling_size_MHz": 37.6, "highest_NQR_line_MHz": 18.8}, "Ba2": {"Vzz_1e21_V_per_m2": -5.84, "asymmetry": 0.0, "isotope": "137Ba", "quadrupole_coupling_size_MHz": 33.3, "highest_NQR_line_MHz": 16.6}, "Al": {"Vzz_1e21_V_per_m2": -3.07, "asymmetry": 0.0, "Vzz_axis": "along c (towards a neighbouring O)", "isotope": "27Al", "quadrupole_coupling_size_MHz": 10.9, "highest_NQR_line_MHz": 3.26}, "Hf": {"Vzz_1e21_V_per_m2": -4.46, "asymmetry": 0.0, "isotope": "177Hf", "quadrupole_coupling_size_MHz": 363, "highest_NQR_line_MHz": 77.9}, "O1": {"Vzz_1e21_V_per_m2": -0.48, "asymmetry": 0.0, "isotope": "17O", "quadrupole_coupling_size_MHz": 0.296, "highest_NQR_line_MHz": 0.089}, "O2": {"Vzz_1e21_V_per_m2": 1.89, "asymmetry": 0.14, "isotope": "17O", "quadrupole_coupling_size_MHz": 1.17, "highest_NQR_line_MHz": 0.349}}}, "structure": {"cell": {"a": 5.749, "c": 7.408}, "sites": [["Ba", "1a", 0, 0, 0], ["Ba", "2d", "1/3", "2/3", 0.3196], ["Al", "2d", "1/3", "2/3", 0.7648], ["Hf", "1b", 0, 0, 0.5], ["O", "2d", "1/3", "2/3", 0.9946], ["O", "6i", 0.1688, 0.8312, 0.6674]], "relaxed_in": "r²SCAN", "starting_structure": "a calculated one from the Alexandria database"}, "ground_state": {"method": "r²SCAN", "program": "dft", "energy_above_hull_meV_per_atom": 50, "magnetic_order": "none"}, "notes_on_the_results": {"notes": ["By Löwdin's projections, Al's p orbital along the axis of Vzz holds 0.45 electrons, and the two across it 0.44 each on average. These counts move charge from anions to cations, so they compare only between sites with like neighbours, and to about 0.03 electron. In our tests an imbalance of under 0.2 electron followed the gradient poorly."]}, "run_times": {"this_property": ["r²SCAN single point with electric field gradients (14 atoms, 240 k-points): 10 s on 4 vCPUs (AMD EPYC).", "r²SCAN single point (14 atoms, 240 k-points): 13 s on 4 vCPUs (AMD EPYC).", "Together these used 92 vCPU-seconds."]}}